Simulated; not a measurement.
{"formula": "SnO2", "space_group": "P4_2/mnm", "property": "relaxed structure and ground state", "method": {"name": "r²SCANh", "program": "dft", "in_general": "The crystal is relaxed with density functional theory in a plane-wave PAW code, using r²SCANh, a hybrid of r²SCAN with a tenth of exact exchange, with spin. DFT starts from a learned potential's guess (PET-MAD or PET-OMat) where that lies near the starting structure, and from the starting structure too where the guess goes far. A few collinear magnetic orders are tried wherever a moment survives, and the relaxation keeps the starting symmetry unless such an order lowers it. All this is at 0 K, for perfectly ordered crystals, without zero-point energy, spin–orbit coupling, a Hubbard U or long-range dispersion forces. Here r²SCAN relaxes each crystal first and searches its magnetic orders. r²SCANh then relaxes it again on a coarser k-mesh, and its energy is corrected to the usual mesh by the change that r²SCAN shows between the two. That leaves an error of about 2 meV per atom in an insulator, and up to 20 in a metal. Where both functionals give a crystal no moments and a gap of over 0.15 eV, and r²SCAN shows that the coarser mesh displaces its structure, that is corrected in the same way."}, "structure": {"cell": {"a": 4.743, "c": 3.188}, "sites": [["Sn", "2a", 0, 0, 0], ["O", "4f", 0.3059, 0.3059, 0]], "relaxed_in": "r²SCANh", "starting_structure": "a measured one from the Crystallography Open Database", "before_relaxation": {"space_group": "P4_2/mnm", "cell": {"a": 4.737, "c": 3.186}, "sites": [["Sn", "2a", 0, 0, 0], ["O", "4f", 0.3056, 0.3056, 0]]}}, "values": {"volume_Å3_per_atom": 11.95, "density_g_per_cm3": 6.98, "formation_energy_eV_per_atom": -1.865, "band_gap_eV": 2.79, "least_direct_gap_eV": 2.79, "magnetic_order": "none"}, "measured": ["Measured at an unlisted temperature: a = 4.737 Å and c = 3.186 Å (Bolzan et al., Acta Crystallographica B, 1997; COD 2101853). The relaxed volume is 0.3% larger. In the measured cell, the relaxed fractional coordinates put every atom within 0.01 Å of its measured place."], "notes_on_the_results": {"notes": ["Relaxed SnO₂: space group P4_2/mnm, 6 atoms in the primitive cell, 11.95 Å³ per atom, 6.98 g/cm³", "Neighbours: Sn has 6 O (2 at 2.05 and 4 at 2.06 Å) [SnO₆ octahedron, angles 78 to 102°]. O has 3 Sn (1 at 2.05 and 2 at 2.06 Å). The shortest Sn–Sn distance is 3.19 Å.", "Formation energy: −1.865 eV per atom, from grey Sn (space group Fd-3m) and O₂ molecules.", "Magnetism: no moments.", "r²SCAN had relaxed the crystal to 12.09 Å³ per atom.", "Band gap (r²SCANh): 2.79 eV, direct, at Γ. On this structure r²SCAN's gap is 1.90 eV, and direct."]}, "run_times": {"this_calculation": ["r²SCAN single point, 4 runs (6 atoms): from 2 s (64 k-points) to 7 s (175 k-points, spin-polarised) on 4 vCPUs (Intel Xeon), summing to 17 s.", "r²SCAN relaxation (6 atoms, 175 k-points, 4 steps): 6 s on 4 vCPUs (Intel Xeon).", "r²SCANh relaxation (6 atoms, 64 k-points, 4 steps): 16 s on 16 vCPUs (Intel Xeon).", "r²SCAN single point with band energies, 2 runs (6 atoms, 175 k-points): 2 s (bands at 3 k-points) and 3 s (bands at 93 k-points) on 4 vCPUs (Intel Xeon).", "r²SCANh single point (6 atoms, 175 k-points): 12 s on 16 vCPUs (Intel Xeon).", "Together these used 9.3 vCPU-minutes."]}}